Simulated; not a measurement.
{"formula": "Ag5ZnAl6", "space_group": "C2/m", "property": "plasma frequency and Fermi velocity", "method": {"name": "r²SCAN", "program": "The DFT code and BoltzTraP2 26.3.1", "known_error": "In our tests on 28 metals, its plasma frequencies missed the measured ones by 13% in the median and were mostly too high, most of all in the magnets Fe and FeSn, at 1.7 and 2.6 times the measured."}, "notes": ["BoltzTraP2 interpolated the bands from 6741 irreducible k-points. The sums over the Fermi surface are at 300 K, without spin–orbit coupling. The plasma frequency is Drude's, unscreened. All electrons are taken to have one mean free path λ, which isn't calculated. Correlations that make electrons heavier are left out."], "values": {"plasma_frequency_eV": 7.18, "rms_fermi_velocity_1e5_m_per_s": 10.2, "resistivity_times_mean_free_path_1e-16_ohm_m2": 10.3, "lowest_plasma_frequency_eV": 6.13, "highest_plasma_frequency_eV": 7.84, "resistivity_times_mean_free_path_along_best_axis_1e-16_ohm_m2": 8.56, "resistivity_times_mean_free_path_along_worst_axis_1e-16_ohm_m2": 14.7}, "structure": {"cell": {"a": 5.022, "b": 8.83, "c": 8.948, "beta": 100.26}, "sites": [["Ag", "2a", 0, 0, 0], ["Ag", "4g", 0, 0.3325, 0], ["Ag", "4h", 0, 0.166, 0.5], ["Zn", "2d", 0, 0.5, 0.5], ["Al", "4i", 0.2534, 0, 0.749], ["Al", "8j", 0.2495, 0.3343, 0.7488]], "relaxed_in": "r²SCAN", "starting_structure": "a calculated one from the Alexandria database"}, "ground_state": {"method": "r²SCAN", "program": "dft", "energy_above_hull_meV_per_atom": 33, "magnetic_order": "none"}, "notes_on_the_results": {"notes": ["The plasma frequency is 7.84 eV at 7° from a, 7.47 along b and 6.13 at 7° from the normal to the ab plane, with a root mean square of 7.18. On their own k-mesh, these sums have 0.31 states per eV and atom at the Fermi level.", "The resistivity times λ is 8.56 × 10⁻¹⁶ Ω m² at 5° from a, 9.40 along b and 14.7 at 5° from the normal to the ab plane, with a harmonic mean of 10.3."]}, "run_times": {"this_property": ["r²SCAN single point with band energies, 16 runs (12 atoms, 320 k-points): from 9 s (bands at 322 k-points) to 26 s (bands at 1,124 k-points) on 16 vCPUs (AMD EPYC), summing to 5.0 min.", "BoltzTraP2, band interpolation and Boltzmann transport, 4 runs (12 atoms, 8 bands): from 11 s (115 irreducible k-points) to 43 s (2,472 irreducible k-points) on 4 vCPUs (AMD EPYC), summing to 93 s.", "BoltzTraP2, band interpolation and Boltzmann transport (12 atoms, 8 bands, 6,741 irreducible k-points): 2.6 min on 32 vCPUs (AMD EPYC).", "Together these used 2.8 vCPU-hours."]}}